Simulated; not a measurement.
{"formula": "LaTiP2", "space_group": "R-3m", "property": "plasma frequency and Fermi velocity", "method": {"name": "r²SCAN", "program": "The DFT code and BoltzTraP2 26.3.1", "known_error": "In our tests on 28 metals, its plasma frequencies missed the measured ones by 13% in the median and were mostly too high, most of all in the magnets Fe and FeSn, at 1.7 and 2.6 times the measured."}, "notes": ["BoltzTraP2 interpolated the bands from 290 irreducible k-points. The sums over the Fermi surface are at 300 K, without spin–orbit coupling. The plasma frequency is Drude's, unscreened. All electrons are taken to have one mean free path λ, which isn't calculated. Correlations that make electrons heavier are left out."], "structure": {"cell": {"a": 3.855, "c": 19.307}, "sites": [["La", "3a", 0, 0, 0], ["Ti", "3b", 0, 0, 0.5], ["P", "6c", 0, 0, 0.2344]], "relaxed_in": "r²SCAN", "starting_structure": "a calculated one from the Alexandria database"}, "values": {"plasma_frequency_eV": 3.92, "rms_fermi_velocity_1e5_m_per_s": 4.67, "resistivity_times_mean_free_path_1e-16_ohm_m2": 15.7, "lowest_plasma_frequency_eV": 3.81, "highest_plasma_frequency_eV": 4.13, "resistivity_times_mean_free_path_along_best_axis_1e-16_ohm_m2": 14.0, "resistivity_times_mean_free_path_along_worst_axis_1e-16_ohm_m2": 16.7}, "ground_state": {"method": "r²SCAN", "program": "dft", "energy_above_hull_meV_per_atom": 149, "magnetic_order": "none"}, "notes_on_the_results": {"notes": ["The plasma frequency is 3.81 eV in the ab plane and 4.13 along c, with a root mean square of 3.92. On their own k-mesh, these sums have 0.56 states per eV and atom at the Fermi level.", "The resistivity times λ is 16.7 × 10⁻¹⁶ Ω m² in the ab plane and 14.0 along c, with a harmonic mean of 15.7."]}, "run_times": {"this_property": ["r²SCAN single point with band energies, 3 runs (4 atoms, 500 k-points): from 9 s (bands at 98 k-points) to 14 s (bands at 320 k-points) on 4 vCPUs (Intel Xeon), summing to 34 s.", "BoltzTraP2, band interpolation and Boltzmann transport, 2 runs (4 atoms, 6 bands): 5 s (98 irreducible k-points) and 5 s (290 irreducible k-points) on 4 vCPUs (AMD EPYC).", "Together these used 2.9 vCPU-minutes."]}}